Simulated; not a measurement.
{"series": "Ions by the loss of H from MH3(py), in the gas", "what_changes": "the central atom, M", "about": "These values are gathered from the members' own records, and the series may have further members that aren't given here. A pair of members is compared in the methods that have both. The methods disagree on it if two put it in opposite orders, each by more than any stated margin, and it's otherwise too close to tell if one is within that margin. Signs are counted likewise. A percentage is null where the mean size is within the margin. Agreement between methods doesn't show that they're right.", "quantities": [{"quantity": "the threshold at 0 K of dissociative attachment, with the electron on what is lost, in eV", "methods_and_checks": ["A threshold is the least energy that an electron has to bring for the parts at rest, with no barrier or resonance calculated, and a negative one means that the step gives out energy. Single points in PySCF, in a triple-zeta basis with diffuse functions (quadruple zeta for CCSD(T)), on ωB97X-D3(BJ) structures, with a shared spin–orbit shift and, unless the value is vertical, zero-point energy. A member may never have been made. Each ion has the lowest form that any start reached. Other isomers weren't searched for, and may lie lower. Thresholds of attachment aren't checked against measurements."], "members": [{"member": "e⁻ + BH3(py) → BH2(py) + H⁻", "ωB97M-V": 2.21, "PBE0-D3(BJ)": 2.26, "r²SCAN-D4": 2.16, "B2GP-PLYP-D3(BJ)": 2.54, "CCSD(T)": 2.3}, {"member": "e⁻ + AlH3(py) → AlH2(py) + H⁻", "ωB97M-V": 2.62, "PBE0-D3(BJ)": 2.6, "r²SCAN-D4": 2.5, "B2GP-PLYP-D3(BJ)": 2.92, "CCSD(T)": 2.7}, {"member": "e⁻ + GaH3(py) → GaH2(py) + H⁻", "ωB97M-V": 2.7, "PBE0-D3(BJ)": 2.63, "r²SCAN-D4": 2.54, "B2GP-PLYP-D3(BJ)": 2.95, "CCSD(T)": 2.74}, {"member": "e⁻ + InH3(py) → InH2(py) + H⁻", "ωB97M-V": 2.41, "PBE0-D3(BJ)": 2.43, "r²SCAN-D4": 2.33, "B2GP-PLYP-D3(BJ)": 2.57, "CCSD(T)": 2.43}], "agreement": {"margin": 0.05, "all methods": {"on_each_member's_sign": {"agree": 4, "disagree": 0}, "on_each_pair's_order": {"agree": 4, "disagree": 0, "too_close_to_tell": 2}}, "PBE0-D3(BJ) against ωB97M-V": {"on_each_member's_sign": {"agree": 4, "disagree": 0}, "on_each_pair's_order": {"agree": 5, "disagree": 0, "too_close_to_tell": 1}, "mean_difference": -0.005, "mean_absolute_difference_as_percent_of_the_mean_size": 1.6, "mean_absolute_difference_in_changes_between_members_as_percent_of_their_mean_size": 23.8}, "r²SCAN-D4 against ωB97M-V": {"on_each_member's_sign": {"agree": 4, "disagree": 0}, "on_each_pair's_order": {"agree": 5, "disagree": 0, "too_close_to_tell": 1}, "mean_difference": -0.103, "mean_absolute_difference_as_percent_of_the_mean_size": 4.1, "mean_absolute_difference_in_changes_between_members_as_percent_of_their_mean_size": 22.0}, "B2GP-PLYP-D3(BJ) against ωB97M-V": {"on_each_member's_sign": {"agree": 4, "disagree": 0}, "on_each_pair's_order": {"agree": 4, "disagree": 0, "too_close_to_tell": 2}, "mean_difference": 0.26, "mean_absolute_difference_as_percent_of_the_mean_size": 10.5, "mean_absolute_difference_in_changes_between_members_as_percent_of_their_mean_size": 33.3}, "CCSD(T) against ωB97M-V": {"on_each_member's_sign": {"agree": 4, "disagree": 0}, "on_each_pair's_order": {"agree": 5, "disagree": 0, "too_close_to_tell": 1}, "mean_difference": 0.0575, "mean_absolute_difference_as_percent_of_the_mean_size": 2.3, "mean_absolute_difference_in_changes_between_members_as_percent_of_their_mean_size": 14.9}}}, {"quantity": "the threshold at 0 K of dissociative ionisation, in eV", "methods_and_checks": ["A threshold is the least energy that an electron has to bring for the parts at rest, with no barrier or resonance calculated, and a negative one means that the step gives out energy. Single points in PySCF, in a triple-zeta basis with diffuse functions (quadruple zeta for CCSD(T)), on ωB97X-D3(BJ) structures, with a shared spin–orbit shift and, unless the value is vertical, zero-point energy. A member may never have been made. Each ion has the lowest form that any start reached. Other isomers weren't searched for, and may lie lower. The check that follows covers only the members that are marked as within it. On 16 measured thresholds of dissociative ionisation (of halomethanes, three hydrides and three carbonyls), ωB97M-V is off by a mean of 0.25 eV (2.1%), which passes the limit of 3% that was set beforehand, as do its trends."], "members": [{"member": "e⁻ + BH3(py) → BH2(py)⁺ + H + 2 e⁻", "ωB97M-V": 8.99, "PBE0-D3(BJ)": 9.0, "r²SCAN-D4": 9.08, "B2GP-PLYP-D3(BJ)": 8.88, "CCSD(T)": 9.04}, {"member": "e⁻ + AlH3(py) → AlH2(py)⁺ + H + 2 e⁻", "ωB97M-V": 8.58, "PBE0-D3(BJ)": 8.52, "r²SCAN-D4": 8.63, "B2GP-PLYP-D3(BJ)": 8.49, "CCSD(T)": 8.65}, {"member": "e⁻ + GaH3(py) → GaH2(py)⁺ + H + 2 e⁻", "ωB97M-V": 8.53, "PBE0-D3(BJ)": 8.45, "r²SCAN-D4": 8.59, "B2GP-PLYP-D3(BJ)": 8.43, "CCSD(T)": 8.59}, {"member": "e⁻ + InH3(py) → InH2(py)⁺ + H + 2 e⁻", "ωB97M-V": 8.34, "PBE0-D3(BJ)": 8.21, "r²SCAN-D4": 8.32, "B2GP-PLYP-D3(BJ)": 8.19, "CCSD(T)": 8.35}], "agreement": {"margin": 0.05, "all methods": {"on_each_member's_sign": {"agree": 4, "disagree": 0}, "on_each_pair's_order": {"agree": 5, "disagree": 0, "too_close_to_tell": 1}}, "PBE0-D3(BJ) against ωB97M-V": {"on_each_member's_sign": {"agree": 4, "disagree": 0}, "on_each_pair's_order": {"agree": 5, "disagree": 0, "too_close_to_tell": 1}, "mean_difference": -0.065, "mean_absolute_difference_as_percent_of_the_mean_size": 0.8, "mean_absolute_difference_in_changes_between_members_as_percent_of_their_mean_size": 22.0}, "r²SCAN-D4 against ωB97M-V": {"on_each_member's_sign": {"agree": 4, "disagree": 0}, "on_each_pair's_order": {"agree": 5, "disagree": 0, "too_close_to_tell": 1}, "mean_difference": 0.045, "mean_absolute_difference_as_percent_of_the_mean_size": 0.6, "mean_absolute_difference_in_changes_between_members_as_percent_of_their_mean_size": 17.0}, "B2GP-PLYP-D3(BJ) against ωB97M-V": {"on_each_member's_sign": {"agree": 4, "disagree": 0}, "on_each_pair's_order": {"agree": 5, "disagree": 0, "too_close_to_tell": 1}, "mean_difference": -0.112, "mean_absolute_difference_as_percent_of_the_mean_size": 1.3, "mean_absolute_difference_in_changes_between_members_as_percent_of_their_mean_size": 9.5}, "CCSD(T) against ωB97M-V": {"on_each_member's_sign": {"agree": 4, "disagree": 0}, "on_each_pair's_order": {"agree": 5, "disagree": 0, "too_close_to_tell": 1}, "mean_difference": 0.0475, "mean_absolute_difference_as_percent_of_the_mean_size": 0.6, "mean_absolute_difference_in_changes_between_members_as_percent_of_their_mean_size": 9.5}}}, {"quantity": "the threshold at 0 K of dissociative attachment, with the electron on what remains, in eV", "methods_and_checks": ["A threshold is the least energy that an electron has to bring for the parts at rest, with no barrier or resonance calculated, and a negative one means that the step gives out energy. Single points in PySCF, in a triple-zeta basis with diffuse functions (quadruple zeta for CCSD(T)), on ωB97X-D3(BJ) structures, with a shared spin–orbit shift and, unless the value is vertical, zero-point energy. A member may never have been made. Each ion has the lowest form that any start reached. Other isomers weren't searched for, and may lie lower. Thresholds of attachment aren't checked against measurements."], "members": [{"member": "e⁻ + BH3(py) → BH2(py)⁻ + H", "ωB97M-V": 2.55, "PBE0-D3(BJ)": 2.46, "r²SCAN-D4": 2.46, "B2GP-PLYP-D3(BJ)": 2.53, "CCSD(T)": 2.49}, {"member": "e⁻ + AlH3(py) → AlH2(py)⁻ + H", "note": "The triplet of AlH2(py)⁻ lies too close to its singlet to be sure of its spin. In ωB97M-V, AlH2(py)⁻ is a mixture of spins (⟨S²⟩ is 0.91, against 0.00 for a pure singlet), and no energy is corrected for that.", "ωB97M-V": 2.89, "PBE0-D3(BJ)": 2.51, "r²SCAN-D4": 2.47, "B2GP-PLYP-D3(BJ)": 2.87, "CCSD(T)": 2.79}, {"member": "e⁻ + GaH3(py) → GaH2(py)⁻ + H", "note": "The triplet of GaH2(py)⁻ lies too close to its singlet to be sure of its spin. In ωB97M-V, GaH2(py)⁻ is a mixture of spins (⟨S²⟩ is 0.89, against 0.00 for a pure singlet), and no energy is corrected for that.", "ωB97M-V": 2.83, "PBE0-D3(BJ)": 2.57, "r²SCAN-D4": 2.52, "B2GP-PLYP-D3(BJ)": 2.86, "CCSD(T)": 2.81}, {"member": "e⁻ + InH3(py) → InH2(py)⁻ (as loosely held pieces) + H", "note": "InH2(py)⁻ has 1 stretched or broken In–N bond (7.00 Å). Without the long bond, its pieces are InH2 (Hirshfeld charge -0.84) and C5H5N (Hirshfeld charge -0.16). So this value isn't comparable with an intact ion's.", "ωB97M-V": 2.13, "PBE0-D3(BJ)": 2.0, "r²SCAN-D4": 2.09, "B2GP-PLYP-D3(BJ)": 2.1, "CCSD(T)": 2.08}], "agreement": {"margin": 0.05, "all methods": {"on_each_member's_sign": {"agree": 4, "disagree": 0}, "on_each_pair's_order": {"agree": 4, "disagree": 1, "too_close_to_tell": 1}}, "PBE0-D3(BJ) against ωB97M-V": {"on_each_member's_sign": {"agree": 4, "disagree": 0}, "on_each_pair's_order": {"agree": 4, "disagree": 1, "too_close_to_tell": 1}, "mean_difference": -0.215, "mean_absolute_difference_as_percent_of_the_mean_size": 8.3, "mean_absolute_difference_in_changes_between_members_as_percent_of_their_mean_size": 39.1}, "r²SCAN-D4 against ωB97M-V": {"on_each_member's_sign": {"agree": 4, "disagree": 0}, "on_each_pair's_order": {"agree": 4, "disagree": 0, "too_close_to_tell": 2}, "mean_difference": -0.215, "mean_absolute_difference_as_percent_of_the_mean_size": 8.3, "mean_absolute_difference_in_changes_between_members_as_percent_of_their_mean_size": 53.1}, "B2GP-PLYP-D3(BJ) against ωB97M-V": {"on_each_member's_sign": {"agree": 4, "disagree": 0}, "on_each_pair's_order": {"agree": 5, "disagree": 0, "too_close_to_tell": 1}, "mean_difference": -0.01, "mean_absolute_difference_as_percent_of_the_mean_size": 1.0, "mean_absolute_difference_in_changes_between_members_as_percent_of_their_mean_size": 7.0}, "CCSD(T) against ωB97M-V": {"on_each_member's_sign": {"agree": 4, "disagree": 0}, "on_each_pair's_order": {"agree": 5, "disagree": 0, "too_close_to_tell": 1}, "mean_difference": -0.0575, "mean_absolute_difference_as_percent_of_the_mean_size": 2.2, "mean_absolute_difference_in_changes_between_members_as_percent_of_their_mean_size": 9.8}}}]}